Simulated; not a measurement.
{"formula": "LiNiCr4Se8", "space_group": "F-43m", "property": "orbital make-up of the electronic states", "method": {"name": "r²SCAN, with Löwdin's projections of the states", "program": "our DFT code", "known_error": "In our tests on 61 crystals, our DFT code and VASP agreed within 0.05 eV on a centre and 1 point on a share nine times in ten, but another choice of orbitals often changes a share by 10 to 60% of itself, and typically moves a centre by 0.1 eV, or by 0.3 for an early metal's d and 0.7 for a metal's p."}, "notes": ["Our DFT code projects the states on free atoms' orbitals, made orthogonal by Löwdin's method, and our own script averages over energy, so counts and shares are approximate.", "A shell's centre is the mean energy of the middle 80% of its filled states, over all its element's atoms, and its marks are the means around their 10% and 90% points. Its count includes its share of the bonds, so a formally empty shell has one too.", "Energies are from the Fermi level, and states are counted down to −12 eV, or −17 for Cr 3d and Se 4p. A shell may have gaps between its marks, so its centre is a mean and needn't be a level. Weight in a distant band can pull a mark far out, and the centre too.", "Densities of states are of both spins, and are converged to about 5%, except beside narrow peaks and in dips. Those at the Fermi level are averaged over about 0.1 eV, so beside a steep edge they take in its tail.", "The rest of the states lies in shells that aren't named, such as most elements' outer s, or in no orbital, as between the atoms. Most metals' empty p shells aren't projected on, so their neighbours' counts and shares take in part of that weight.", "These states are calculated without spin–orbit coupling, which would split Se 4p.", "The remaining notes are on the crystal's structure and ground state.", "Without a U, r²SCAN can turn an insulating sulfide or selenide with moments into a metal, as r²SCAN did GaV₄S₈ in our tests, though most such metals had no gap in HSE06 either.", "r²SCAN can give a metal moments that are too large, or that the real one lacks, and can choose the wrong order."], "structure": {"cell": {"a": 10.435}, "sites": [["Li", "4a", 0, 0, 0], ["Ni", "4c", 0.25, 0.25, 0.25], ["Cr", "16e", 0.6271, 0.6271, 0.6271], ["Se", "16e", 0.3813, 0.3813, 0.3813], ["Se", "16e", 0.8652, 0.8652, 0.8652]], "relaxed_in": "r²SCAN", "starting_structure": "a calculated one, made by putting other elements into a structure from the Materials Project or the Crystallography Open Database and relaxing it with the learned potential PET-OMat"}, "values": {"filled_shells": {"Ni 3d": {"electrons_per_atom": 8.5, "centre_eV": -2.51, "lower_mark_eV": -4.2, "upper_mark_eV": -0.9}, "Cr 3d": {"electrons_per_atom": 4.7, "centre_eV": -2.13, "lower_mark_eV": -4.7, "upper_mark_eV": -1.0}, "Se 4p": {"electrons_per_atom": 4.6, "centre_eV": -2.89, "lower_mark_eV": -4.8, "upper_mark_eV": -1.0}}, "states_at_the_fermi_level_per_eV_per_atom": 0.25, "mean_states_per_eV_per_atom_in_ranges_from_the_fermi_level": {"−1.5 to 0 eV": 0.82, "−0.3 to 0 eV": 0.22, "0 to 0.3 eV": 0.36, "0 to 1.5 eV": 0.17}, "shares_at_the_fermi_level_percent": {"Ni 3d": 44, "Se 4p": 35, "Cr 3d": 15, "the rest": 6}, "states_at_the_fermi_level_per_eV_per_atom_of_its_element": {"Ni 3d": 1.53, "Cr 3d": 0.13, "Se 4p": 0.15}}, "ground_state": {"method": "r²SCAN", "program": "our DFT code", "energy_above_hull_meV_per_atom": 23, "magnetic_order": "ferrimagnetic"}, "notes_on_the_results": {"notes": ["Within 1.5 eV of the Fermi level the density of states, per eV and atom and averaged over about 0.1 eV, is highest (2.03) at −1.25 eV. It stays above half of that from −1.83 to −1.02 eV, which reaches beyond those 1.5 eV. Unaveraged, it is under 0.002, as in a gap or a very light band, from about +0.80 to +1.15 eV."]}, "run_times": {"this_property": ["Our DFT code, r²SCAN single point with density of states (14 atoms, 6×6×6 k-mesh, 11×11×11 k-mesh for the density of states, spin-polarised): 89 s on 16 vCPUs (Intel Xeon)."]}}